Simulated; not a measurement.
{"formula": "Fe3GeTe2", "space_group": "P6_3/mmc", "property": "orbital make-up of the electronic states", "method": {"name": "r²SCAN+rVV10, with Löwdin's projections of the states", "program": "our DFT code", "known_error": "In our tests on 61 crystals, our DFT code and VASP agreed within 0.05 eV on a centre and 1 point on a share nine times in ten, but another choice of orbitals often changes a share by 10 to 60% of itself, and typically moves a centre by 0.1 eV, or by 0.3 for an early metal's d and 0.7 for a metal's p."}, "notes": ["Our DFT code projects the states on free atoms' orbitals, made orthogonal by Löwdin's method, and our own script averages over energy, so counts and shares are approximate.", "A shell's centre is the mean energy of the middle 80% of its filled states, over all its element's atoms, and its marks are the means around their 10% and 90% points. Its count includes its share of the bonds, so a formally empty shell has one too.", "Energies are from the Fermi level, and states are counted down to −12 eV, or −17 for Ge 4s, Ge 4p, Te 5s and Te 5p. A shell may have gaps between its marks, so its centre is a mean and needn't be a level. Weight in a distant band can pull a mark far out, and the centre too.", "Densities of states are of both spins, and are converged to about 5%, except beside narrow peaks and in dips. Those at the Fermi level are averaged over about 0.1 eV, so beside a steep edge they take in its tail.", "The rest of the states lies in shells that aren't named, such as most elements' outer s, or in no orbital, as between the atoms. Most metals' empty p shells aren't projected on, so their neighbours' counts and shares take in part of that weight.", "These states are calculated without spin–orbit coupling, which would split Te 5p.", "The remaining notes are on the crystal's structure and ground state.", "r²SCAN+rVV10 can give a metal moments that are too large, or that the real one lacks, and can choose the wrong order."], "values": {"filled_shells": {"Fe 3d": {"electrons_per_atom": 6.8, "centre_eV": -2.69, "lower_mark_eV": -4.8, "upper_mark_eV": -0.7}, "Ge 4s": {"electrons_per_atom": 1.5, "centre_eV": -9.76, "lower_mark_eV": -11.4, "upper_mark_eV": -4.5}, "Ge 4p": {"electrons_per_atom": 3.0, "centre_eV": -4.54, "lower_mark_eV": null, "upper_mark_eV": -1.5}, "Te 5s": {"electrons_per_atom": 1.9, "centre_eV": -11.44, "lower_mark_eV": -12.5, "upper_mark_eV": -7.1}, "Te 5p": {"electrons_per_atom": 4.4, "centre_eV": -3.08, "lower_mark_eV": -5.4, "upper_mark_eV": -0.8}}, "states_at_the_fermi_level_per_eV_per_atom": 0.38, "mean_states_per_eV_per_atom_in_ranges_from_the_fermi_level": {"−1.5 to 0 eV": 0.85, "−0.3 to 0 eV": 0.56, "0 to 0.3 eV": 0.32, "0 to 1.5 eV": 0.68}, "shares_at_the_fermi_level_percent": {"Fe 3d": 48, "Te 5p": 39, "Ge 4p": 6, "Ge 4s": 2, "the rest": 4}, "states_at_the_fermi_level_per_eV_per_atom_of_its_element": {"Fe 3d": 0.36, "Ge 4s": 0.054, "Ge 4p": 0.14, "Te 5s": 0.005, "Te 5p": 0.44}}, "structure": {"cell": {"a": 4.033, "c": 16.561}, "sites": [["Fe", "2c", "1/3", "2/3", 0.25], ["Fe", "4e", 0, 0, 0.1768], ["Ge", "2d", "1/3", "2/3", 0.75], ["Te", "4f", "1/3", "2/3", 0.0925]], "relaxed_in": "r²SCAN+rVV10", "starting_structure": "a calculated one from the Materials Cloud three-dimensional crystals database, as copied in the data set Massive Atomic Diversity"}, "ground_state": {"method": "r²SCAN+rVV10", "program": "our DFT code", "energy_above_hull_meV_per_atom": 18, "magnetic_order": "ferromagnetic"}, "notes_on_the_results": {"notes": ["Part of Ge 4p lies far down, among the s bands, which pull its lower mark down to −7.2 eV, so that isn't given as a value.", "Within 1.5 eV of the Fermi level the density of states, per eV and atom and averaged over about 0.1 eV, is highest (1.41) at −0.60 eV. It stays above half of that from −0.78 to −0.28 eV. Within 1.5 eV of the Fermi level it is lowest (0.31) at +0.25 eV."]}, "run_times": {"this_property": ["Our DFT code, r²SCAN+rVV10 single point with density of states (12 atoms, 300 k-points, 1,444-point k-mesh for the density of states, spin-polarised): 58 s on 16 vCPUs (AMD EPYC)."]}}